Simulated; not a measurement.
{"formula": "Rh2MnGe", "space_group": "Fm-3m", "property": "orbital make-up of the electronic states", "method": {"name": "r²SCAN, with Löwdin's projections of the states", "program": "our DFT code", "known_error": "In our tests on 61 crystals, our DFT code and VASP agreed within 0.05 eV on a centre and 1 point on a share nine times in ten, but another choice of orbitals often changes a share by 10 to 60% of itself, and typically moves a centre by 0.1 eV, or by 0.3 for an early metal's d and 0.7 for a metal's p."}, "notes": ["Our DFT code projects the states on free atoms' orbitals, made orthogonal by Löwdin's method, and our own script averages over energy, so counts and shares are approximate.", "A shell's centre is the mean energy of the middle 80% of its filled states, over all its element's atoms, and its marks are the means around their 10% and 90% points. Its count includes its share of the bonds, so a formally empty shell has one too.", "Energies are from the Fermi level, and states are counted down to −12 eV, or −17 for Ge 4s and Ge 4p. A shell may have gaps between its marks, so its centre is a mean and needn't be a level. Weight in a distant band can pull a mark far out, and the centre too.", "Densities of states are of both spins, and are converged to about 5%, except beside narrow peaks and in dips. Those at the Fermi level are averaged over about 0.1 eV, so beside a steep edge they take in its tail.", "The rest of the states lies in shells that aren't named, such as most elements' outer s, or in no orbital, as between the atoms. Most metals' empty p shells aren't projected on, so their neighbours' counts and shares take in part of that weight.", "The remaining notes are on the crystal's structure and ground state.", "r²SCAN can give a metal moments that are too large, or that the real one lacks, and can choose the wrong order."], "values": {"filled_shells": {"Rh 4d": {"electrons_per_atom": 8.4, "centre_eV": -3.31, "lower_mark_eV": -5.6, "upper_mark_eV": -1.4}, "Mn 3d": {"electrons_per_atom": 5.6, "centre_eV": -3.12, "lower_mark_eV": -5.2, "upper_mark_eV": -1.3}, "Ge 4s": {"electrons_per_atom": 1.4, "centre_eV": -10.26, "lower_mark_eV": -11.2, "upper_mark_eV": -5.0}, "Ge 4p": {"electrons_per_atom": 2.9, "centre_eV": -4.93, "lower_mark_eV": -6.8, "upper_mark_eV": -1.7}}, "states_at_the_fermi_level_per_eV_per_atom": 0.28, "mean_states_per_eV_per_atom_in_ranges_from_the_fermi_level": {"−1.5 to 0 eV": 0.5, "−0.3 to 0 eV": 0.3, "0 to 0.3 eV": 0.31, "0 to 1.5 eV": 0.55}, "shares_at_the_fermi_level_percent": {"Rh 4d": 55, "Ge 4p": 22, "Mn 3d": 9, "Ge 4s": 2, "the rest": 12}, "states_at_the_fermi_level_per_eV_per_atom_of_its_element": {"Rh 4d": 0.3, "Mn 3d": 0.1, "Ge 4s": 0.025, "Ge 4p": 0.24}}, "structure": {"cell": {"a": 6.036}, "sites": [["Rh", "8c", 0.25, 0.25, 0.25], ["Mn", "4a", 0, 0, 0], ["Ge", "4b", 0.5, 0.5, 0.5]], "relaxed_in": "r²SCAN", "starting_structure": "a calculated one from the Alexandria database"}, "ground_state": {"method": "r²SCAN", "program": "our DFT code", "energy_above_hull_meV_per_atom": 0, "magnetic_order": "ferromagnetic"}, "notes_on_the_results": {"notes": ["Within 1.5 eV of the Fermi level the density of states, per eV and atom and averaged over about 0.1 eV, is highest (1.01) at −1.15 eV. Within 1.5 eV of the Fermi level it is lowest (0.15) at −0.45 eV.", "The remaining notes are on the crystal's structure and ground state.", "The crystal's relaxation began in space group I4/mmm with 4 atoms in the primitive cell, and ended within 0.03 Å of the higher symmetry of space group Fm-3m."]}, "run_times": {"this_property": ["Our DFT code, r²SCAN single point with density of states (4 atoms, 10×10×10 k-mesh, 19×19×19 k-mesh for the density of states, spin-polarised): 30 s on 4 vCPUs (AMD EPYC)."]}}